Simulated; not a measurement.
{"material": "amorphous Ta₀.₈Mg₀.₂O₁.₃₄N₀.₅₇ on GaN", "family": "amorphous insulators on GaN and silicon carbide", "design": {"channel": "GaN", "host": "Ta", "guest": "Mg", "share": 0.2, "nitrogen": 0.3}, "what": "one periodic stack of amorphous Ta₀.₈Mg₀.₂O₁.₃₄N₀.₅₇ and GaN(0001), with two interfaces", "formula": "Ga120Mg8Ta30H18N144O56", "method": "Quenched from the melt with the learned potential PET-MAD, and partly relaxed in r²SCAN with the channel's inner planes held. The barriers use this stack's line-up, HSE06 edges for the channel, and dielectric-dependent PBE0 edges for the vibrating glass. The channel is two mirrored halves, whose backs are capped with hydrogen and face each other across a gap.", "check_against_measurements": {"summary": "Barriers for holes were compared with 18 photoemission values from three groups, mostly of simple oxides on GaN. A change of insulator within one group's values was 0.63 eV off, against 1.03 eV for predicting no change, but among the metal oxides alone it was hardly better than predicting no change. Barriers for electrons failed the same check (1.6 eV off, no better than no change), and oxynitrides, the interface's own dipole and the other properties are unchecked.", "properties": {"barrier for holes": {"bar": "missed, with an error in a change of 0.63 eV, where 0.5 was allowed and predicting no change gives 1.03", "least_change_taken_as_resolved": "0.65 eV"}}, "failed": {"barrier for electrons": "an error in a change of 1.63 eV, against a bar of 0.50 and 1.60 for predicting no change"}}, "known_limit": "Against 12 measured cases on GaN and SiC, ten of this method's conduction edges were within about 0.8 eV, as often high as low. MgO's was about 3 eV too low, and that of an oxide of Al and Ti 1.5 eV too high. So a change in the barrier for electrons between insulators was no better than predicting none.", "caveats": ["By our own rule, a cell is partly crystallised if its cations' strongest Bragg peak is over half a perfect crystal's. Glassy ones have 0.15 to 0.4 of it, and some lie between.", "The hybrid's gaps of these glasses can miss those of real films by about 2 eV either way. Silica's is 9.9 eV against a measured 8.9 (Afanas'ev and Stesmans, 2000), and MgO's barriers on GaN are 2.3 eV for holes and 0.1 for electrons, against a measured 1.2 and 2.8 (Supardan and colleagues, 2019)."], "against_photoemission": "This very pair wasn't compared. In the check's Ta₂O₅ on GaN, the insulator's conduction edge over the channel's valence edge is 0.78 eV above one group's measured value, and the barrier for holes is 0.44 eV above one group's measured value. Nitrogen moves the valence edge, and this design may miss by another amount.", "quench_ps": 13.8, "partly_crystallised": false, "strongest_bragg_peak_of_the_cations": 0.294, "barriers_ev": {"electrons": 0.758, "holes": 0.003}, "r2scan_gap_at_one_k_point_ev": 1.587, "largest_force_left_ev_angstrom": 0.098, "structure_from_learned_potential": {"lattice_angstrom": [[9.567, 5.524, 0.0], [-9.567, 5.524, 0.0], [0.0, 0.0, 46.274]], "sites_fractional": [["Ga", 0.0012, 0.5027, 0.6109], ["Ga", 0.1667, 0.8313, 0.6061], ["Ga", 0.9974, 0.9952, 0.6029], ["Ga", 0.1616, 0.3302, 0.6022], ["Ga", 0.3342, 0.6646, 0.6079], ["Ga", 0.3295, 0.1667, 0.6052], ["Ga", 0.4936, 0.4954, 0.6053], ["Ga", 0.6657, 0.8381, 0.6078], ["Ga", 0.4962, 0.0038, 0.6062], ["Ga", 0.6701, 0.3378, 0.6033], ["Ga", 0.8315, 0.668, 0.6078], ["Ga", 0.8285, 0.1664, 0.6063], ["N", 0.1669, 0.6641, 0.5934], ["N", 0.3315, 0.0015, 0.592], ["N", 0.1642, 0.1632, 0.5904], ["N", 0.3317, 0.4974, 0.591], ["N", 0.499, 0.8372, 0.5941], ["N", 0.4986, 0.3317, 0.5922], ["N", 0.6615, 0.6675, 0.594], ["N", 0.8311, 0.001, 0.5926], ["N", 0.6634, 0.1658, 0.5917], ["N", 0.8387, 0.5058, 0.5931], ["N", 0.9984, 0.8288, 0.5916], ["N", 0.9924, 0.3341, 0.5928], ["Ga", 0.1663, 0.6654, 0.5512], ["Ga", 0.333, 0.9999, 0.55], ["Ga", 0.1668, 0.1661, 0.549], ["Ga", 0.3338, 0.5006, 0.5495], ["Ga", 0.4996, 0.8335, 0.551], ["Ga", 0.4995, 0.333, 0.5498], ["Ga", 0.6666, 0.6672, 0.551], ["Ga", 0.8325, 0.0002, 0.5501], ["Ga", 0.6661, 0.1659, 0.5498], ["Ga", 0.8362, 0.5022, 0.5507], ["Ga", 1.0, 0.8319, 0.5499], ["Ga", 0.9979, 0.3342, 0.5504], ["N", 0.0, 0.5, 0.5364], ["N", 0.1667, 0.8333, 0.5364], ["N", 0.0, 0.0, 0.5364], ["N", 0.1667, 0.3333, 0.5364], ["N", 0.3333, 0.6667, 0.5364], ["N", 0.3333, 0.1667, 0.5364], ["N", 0.5, 0.5, 0.5364], ["N", 0.6667, 0.8333, 0.5364], ["N", 0.5, 0.0, 0.5364], ["N", 0.6667, 0.3333, 0.5364], ["N", 0.8333, 0.6667, 0.5364], ["N", 0.8333, 0.1667, 0.5364], ["Ga", 0.0, 0.5, 0.4941], ["Ga", 0.1667, 0.8333, 0.4941], ["Ga", 0.0, 0.0, 0.4941], ["Ga", 0.1667, 0.3333, 0.4941], ["Ga", 0.3333, 0.6667, 0.4941], ["Ga", 0.3333, 0.1667, 0.4941], ["Ga", 0.5, 0.5, 0.4941], ["Ga", 0.6667, 0.8333, 0.4941], ["Ga", 0.5, 0.0, 0.4941], ["Ga", 0.6667, 0.3333, 0.4941], ["Ga", 0.8333, 0.6667, 0.4941], ["Ga", 0.8333, 0.1667, 0.4941], ["N", 0.1667, 0.6667, 0.4803], ["N", 0.3333, 1.0, 0.4803], ["N", 0.1667, 0.1667, 0.4803], ["N", 0.3333, 0.5, 0.4803], ["N", 0.5, 0.8333, 0.4803], ["N", 0.5, 0.3333, 0.4803], ["N", 0.6667, 0.6667, 0.4803], ["N", 0.8333, 1.0, 0.4803], ["N", 0.6667, 0.1667, 0.4803], ["N", 0.8333, 0.5, 0.4803], ["N", 0.0, 0.8333, 0.4803], ["N", 1.0, 0.3333, 0.4803], ["Ga", 0.1667, 0.6667, 0.438], ["Ga", 0.3333, 1.0, 0.438], ["Ga", 0.1667, 0.1667, 0.438], ["Ga", 0.3333, 0.5, 0.438], ["Ga", 0.5, 0.8333, 0.438], ["Ga", 0.5, 0.3333, 0.438], ["Ga", 0.6667, 0.6667, 0.438], ["Ga", 0.8333, 1.0, 0.438], ["Ga", 0.6667, 0.1667, 0.438], ["Ga", 0.8333, 0.5, 0.438], ["Ga", 0.0, 0.8333, 0.438], ["Ga", 1.0, 0.3333, 0.438], ["N", 0.0, 0.5, 0.4241], ["N", 0.1667, 0.8333, 0.4241], ["N", 0.0, 0.0, 0.4241], ["N", 0.1667, 0.3333, 0.4241], ["N", 0.3333, 0.6667, 0.4241], ["N", 0.3333, 0.1667, 0.4241], ["N", 0.5, 0.5, 0.4241], ["N", 0.6667, 0.8333, 0.4241], ["N", 0.5, 0.0, 0.4241], ["N", 0.6667, 0.3333, 0.4241], ["N", 0.8333, 0.6667, 0.4241], ["N", 0.8333, 0.1667, 0.4241], ["Ga", 0.0, 0.5, 0.3818], ["Ga", 0.1667, 0.8333, 0.3818], ["Ga", 0.0, 0.0, 0.3818], ["Ga", 0.1667, 0.3333, 0.3818], ["Ga", 0.3333, 0.6667, 0.3818], ["Ga", 0.3333, 0.1667, 0.3818], ["Ga", 0.5, 0.5, 0.3818], ["Ga", 0.6667, 0.8333, 0.3818], ["Ga", 0.5, 0.0, 0.3818], ["Ga", 0.6667, 0.3333, 0.3818], ["Ga", 0.8333, 0.6667, 0.3818], ["Ga", 0.8333, 0.1667, 0.3818], ["N", 0.1667, 0.6667, 0.368], ["N", 0.3333, 1.0, 0.368], ["N", 0.1667, 0.1667, 0.368], ["N", 0.3333, 0.5, 0.368], ["N", 0.5, 0.8333, 0.368], ["N", 0.5, 0.3333, 0.368], ["N", 0.6667, 0.6667, 0.368], ["N", 0.8333, 1.0, 0.368], ["N", 0.6667, 0.1667, 0.368], ["N", 0.8333, 0.5, 0.368], ["N", 0.0, 0.8333, 0.368], ["N", 1.0, 0.3333, 0.368], ["H", 0.3333, 1.0, 0.346], ["H", 0.1667, 0.1667, 0.346], ["H", 0.3333, 0.5, 0.346], ["H", 0.5, 0.8333, 0.346], ["H", 0.6667, 0.6667, 0.346], ["H", 0.6667, 0.1667, 0.346], ["H", 0.8333, 0.5, 0.346], ["H", 0.0, 0.8333, 0.346], ["H", 1.0, 0.3333, 0.346], ["Ga", 0.9969, 0.5012, 0.0009], ["Ga", 0.1699, 0.8338, 0.0011], ["Ga", 0.003, 0.0042, 0.0018], ["Ga", 0.1659, 0.3376, 0.003], ["Ga", 0.3356, 0.6682, 0.0006], ["Ga", 0.332, 0.1672, 0.001], ["Ga", 0.4999, 0.5012, 0.0015], ["Ga", 0.6727, 0.8351, 0.9997], ["Ga", 0.5006, 0.0006, 0.0008], ["Ga", 0.6635, 0.337, 0.9965], ["Ga", 0.8337, 0.6683, 0.9996], ["Ga", 0.8317, 0.17, 0.0003], ["N", 0.1664, 0.6644, 0.0144], ["N", 0.3337, 0.0017, 0.0145], ["N", 0.1673, 0.1697, 0.0147], ["N", 0.3343, 0.5025, 0.0144], ["N", 0.5057, 0.8354, 0.0135], ["N", 0.4991, 0.3332, 0.0137], ["N", 0.6682, 0.6676, 0.014], ["N", 0.8362, 0.0055, 0.0138], ["N", 0.6645, 0.1708, 0.0132], ["N", 0.829, 0.5005, 0.0135], ["N", 0.0018, 0.8357, 0.0136], ["N", 0.9983, 0.336, 0.0144], ["Ga", 0.1665, 0.6659, 0.0564], ["Ga", 0.3335, 0.0002, 0.0565], ["Ga", 0.1671, 0.1667, 0.0568], ["Ga", 0.334, 0.5009, 0.0567], ["Ga", 0.5013, 0.8338, 0.056], ["Ga", 0.5009, 0.3332, 0.0559], ["Ga", 0.6674, 0.6671, 0.0562], ["Ga", 0.8334, 0.0009, 0.0562], ["Ga", 0.6663, 0.168, 0.0556], ["Ga", 0.8319, 0.4996, 0.0558], ["Ga", 0.0001, 0.8331, 0.0562], ["Ga", 0.9992, 0.3337, 0.0566], ["N", 0.0, 0.5, 0.07], ["N", 0.1667, 0.8333, 0.07], ["N", 0.0, 0.0, 0.07], ["N", 0.1667, 0.3333, 0.07], ["N", 0.3333, 0.6667, 0.07], ["N", 0.3333, 0.1667, 0.07], ["N", 0.5, 0.5, 0.07], ["N", 0.6667, 0.8333, 0.07], ["N", 0.5, 0.0, 0.07], ["N", 0.6667, 0.3333, 0.07], ["N", 0.8333, 0.6667, 0.07], ["N", 0.8333, 0.1667, 0.07], ["Ga", 0.0, 0.5, 0.1123], ["Ga", 0.1667, 0.8333, 0.1123], ["Ga", 0.0, 0.0, 0.1123], ["Ga", 0.1667, 0.3333, 0.1123], ["Ga", 0.3333, 0.6667, 0.1123], ["Ga", 0.3333, 0.1667, 0.1123], ["Ga", 0.5, 0.5, 0.1123], ["Ga", 0.6667, 0.8333, 0.1123], ["Ga", 0.5, 0.0, 0.1123], ["Ga", 0.6667, 0.3333, 0.1123], ["Ga", 0.8333, 0.6667, 0.1123], ["Ga", 0.8333, 0.1667, 0.1123], ["N", 0.1667, 0.6667, 0.1261], ["N", 0.3333, 1.0, 0.1261], ["N", 0.1667, 0.1667, 0.1261], ["N", 0.3333, 0.5, 0.1261], ["N", 0.5, 0.8333, 0.1261], ["N", 0.5, 0.3333, 0.1261], ["N", 0.6667, 0.6667, 0.1261], ["N", 0.8333, 1.0, 0.1261], ["N", 0.6667, 0.1667, 0.1261], ["N", 0.8333, 0.5, 0.1261], ["N", 0.0, 0.8333, 0.1261], ["N", 1.0, 0.3333, 0.1261], ["Ga", 0.1667, 0.6667, 0.1684], ["Ga", 0.3333, 1.0, 0.1684], ["Ga", 0.1667, 0.1667, 0.1684], ["Ga", 0.3333, 0.5, 0.1684], ["Ga", 0.5, 0.8333, 0.1684], ["Ga", 0.5, 0.3333, 0.1684], ["Ga", 0.6667, 0.6667, 0.1684], ["Ga", 0.8333, 1.0, 0.1684], ["Ga", 0.6667, 0.1667, 0.1684], ["Ga", 0.8333, 0.5, 0.1684], ["Ga", 0.0, 0.8333, 0.1684], ["Ga", 1.0, 0.3333, 0.1684], ["N", 0.0, 0.5, 0.1822], ["N", 0.1667, 0.8333, 0.1822], ["N", 0.0, 0.0, 0.1822], ["N", 0.1667, 0.3333, 0.1822], ["N", 0.3333, 0.6667, 0.1822], ["N", 0.3333, 0.1667, 0.1822], ["N", 0.5, 0.5, 0.1822], ["N", 0.6667, 0.8333, 0.1822], ["N", 0.5, 0.0, 0.1822], ["N", 0.6667, 0.3333, 0.1822], ["N", 0.8333, 0.6667, 0.1822], ["N", 0.8333, 0.1667, 0.1822], ["Ga", 0.0, 0.5, 0.2245], ["Ga", 0.1667, 0.8333, 0.2245], ["Ga", 0.0, 0.0, 0.2245], ["Ga", 0.1667, 0.3333, 0.2245], ["Ga", 0.3333, 0.6667, 0.2245], ["Ga", 0.3333, 0.1667, 0.2245], ["Ga", 0.5, 0.5, 0.2245], ["Ga", 0.6667, 0.8333, 0.2245], ["Ga", 0.5, 0.0, 0.2245], ["Ga", 0.6667, 0.3333, 0.2245], ["Ga", 0.8333, 0.6667, 0.2245], ["Ga", 0.8333, 0.1667, 0.2245], ["N", 0.1667, 0.6667, 0.2383], ["N", 0.3333, 1.0, 0.2383], ["N", 0.1667, 0.1667, 0.2383], ["N", 0.3333, 0.5, 0.2383], ["N", 0.5, 0.8333, 0.2383], ["N", 0.5, 0.3333, 0.2383], ["N", 0.6667, 0.6667, 0.2383], ["N", 0.8333, 1.0, 0.2383], ["N", 0.6667, 0.1667, 0.2383], ["N", 0.8333, 0.5, 0.2383], ["N", 0.0, 0.8333, 0.2383], ["N", 1.0, 0.3333, 0.2383], ["H", 0.3333, 1.0, 0.2604], ["H", 0.1667, 0.1667, 0.2604], ["H", 0.3333, 0.5, 0.2604], ["H", 0.5, 0.8333, 0.2604], ["H", 0.6667, 0.6667, 0.2604], ["H", 0.6667, 0.1667, 0.2604], ["H", 0.8333, 0.5, 0.2604], ["H", 0.0, 0.8333, 0.2604], ["H", 1.0, 0.3333, 0.2604], ["O", 0.0081, 0.8128, 0.9127], ["Ta", 0.3036, 0.9885, 0.6711], ["Ta", 0.6487, 0.283, 0.8751], ["Ta", 0.3869, 0.0464, 0.8364], ["Ta", 0.1532, 0.2778, 0.7328], ["O", 0.6974, 0.339, 0.6426], ["N", 0.7496, 0.0063, 0.8609], ["O", 0.473, 0.9869, 0.9612], ["O", 0.4636, 0.2587, 0.8526], ["N", 0.5202, 0.1931, 0.8032], ["O", 0.5061, 0.4725, 0.646], ["Ta", 0.5678, 0.6951, 0.7253], ["O", 0.654, 0.5877, 0.9071], ["N", 0.886, 0.7712, 0.848], ["Ta", 0.0829, 0.5031, 0.7722], ["Mg", 0.0179, 0.6733, 0.9405], ["Ta", 0.8639, 0.1168, 0.8901], ["N", 0.261, 0.3219, 0.6943], ["O", 0.3896, 0.0315, 0.7547], ["Ta", 0.9017, 0.6096, 0.8294], ["O", 0.4522, 0.357, 0.7769], ["O", 0.8184, 0.9104, 0.9057], ["O", 0.5575, 0.6536, 0.7629], ["O", 0.157, 0.3262, 0.9626], ["N", 0.7332, 0.4248, 0.8456], ["Ta", 0.1919, 0.4787, 0.6636], ["O", 0.16, 0.0134, 0.6887], ["O", 0.9614, 0.4948, 0.9608], ["N", 0.1984, 0.0061, 0.8612], ["O", 0.1495, 0.5114, 0.7026], ["N", 0.5582, 0.5429, 0.7023], ["Ta", 0.5814, 0.3972, 0.8161], ["N", 0.1975, 0.1553, 0.749], ["Ta", 0.3413, 0.1601, 0.7733], ["N", 0.0934, 0.8102, 0.8117], ["N", 0.2261, 0.7036, 0.7652], ["O", 0.4152, 0.7167, 0.7183], ["O", 0.517, 0.2622, 0.9055], ["O", 0.6806, 0.8524, 0.6488], ["O", 0.9645, 0.1134, 0.6875], ["Ta", 0.8811, 0.8578, 0.9389], ["O", 0.5082, 0.5029, 0.9618], ["Ta", 0.6492, 0.1982, 0.669], ["Mg", 0.7251, 0.7568, 0.8748], ["Ta", 0.8192, 0.2561, 0.7305], ["N", 0.1428, 0.3017, 0.6421], ["N", 0.9535, 0.4516, 0.7394], ["O", 0.5436, 0.7408, 0.8599], ["Ta", 0.9847, 0.5262, 0.6942], ["N", 0.0523, 0.6122, 0.8566], ["N", 0.3127, 0.976, 0.9126], ["O", 0.1772, 0.6916, 0.9126], ["Ta", 0.8304, 0.3369, 0.9379], ["O", 0.2496, 0.0893, 0.8081], ["O", 0.9903, 0.6902, 0.697], ["O", 0.0017, 0.9868, 0.643], ["Ta", 0.3392, 0.8212, 0.9383], ["O", 0.6852, 0.2104, 0.7572], ["O", 0.7929, 0.4134, 0.9018], ["O", 0.4894, 0.0462, 0.6478], ["O", 0.4895, 0.8642, 0.9089], ["Ta", 0.5599, 0.0546, 0.7856], ["Ta", 0.5573, 0.4364, 0.9303], ["Mg", 0.462, 0.1328, 0.9399], ["Ta", 0.7734, 0.0031, 0.6784], ["O", 0.7257, 0.8459, 0.705], ["N", 0.028, 0.5002, 0.6531], ["O", 0.3094, 0.1667, 0.6467], ["O", 0.8633, 0.6931, 0.9593], ["O", 0.7745, 0.1346, 0.6465], ["N", 0.6551, 0.3422, 0.9541], ["O", 0.0014, 0.3793, 0.9149], ["Ta", 0.0674, 0.4653, 0.8781], ["O", 0.8268, 0.6847, 0.6469], ["N", 0.1866, 0.8536, 0.6462], ["N", 0.9558, 0.2756, 0.8596], ["N", 0.3983, 0.9153, 0.8066], ["O", 0.0606, 0.1507, 0.9076], ["O", 0.7377, 0.8453, 0.9622], ["Ta", 0.1296, 0.1502, 0.6644], ["O", 0.0263, 0.0177, 0.9593], ["O", 0.2418, 0.4952, 0.874], ["N", 0.342, 0.6259, 0.6467], ["O", 0.9841, 0.0592, 0.8186], ["Mg", 0.3282, 0.1913, 0.8849], ["N", 0.0063, 0.557, 0.8014], ["Ta", 0.4509, 0.3753, 0.6816], ["O", 0.321, 0.8893, 0.703], ["Mg", 0.0005, 0.8166, 0.6658], ["O", 0.4748, 0.4844, 0.8246], ["O", 0.8239, 0.1944, 0.9611], ["O", 0.7363, 0.1668, 0.9061], ["Mg", 0.3867, 0.5705, 0.846], ["O", 0.9544, 0.2009, 0.7381], ["Ta", 0.5263, 0.899, 0.8699], ["Ta", 0.2176, 0.7278, 0.8174], ["O", 0.7974, 0.3545, 0.6947], ["N", 0.3247, 0.8425, 0.8565], ["O", 0.7428, 0.5472, 0.7998], ["Ta", 0.3617, 0.8388, 0.7402], ["O", 0.1835, 0.8117, 0.9623], ["N", 0.5617, 0.0932, 0.8584], ["O", 0.2868, 0.5953, 0.8122], ["O", 0.5444, 0.9171, 0.7558], ["Mg", 0.3993, 0.5127, 0.7857], ["Ta", 0.1827, 0.2099, 0.9395], ["Ta", 0.1757, 0.8496, 0.8888], ["O", 0.2273, 0.4305, 0.7584], ["Mg", 0.658, 0.6676, 0.6626], ["O", 0.7232, 0.0838, 0.805], ["Ta", 0.0475, 0.9299, 0.8318], ["Ta", 0.9022, 0.1704, 0.8226], ["N", 0.6934, 0.0913, 0.7], ["O", 0.0, 0.3103, 0.796], ["O", 0.3518, 0.6892, 0.9611], ["O", 0.3445, 0.3296, 0.9162], ["O", 0.5032, 0.2323, 0.6879], ["O", 0.3166, 0.1678, 0.9603]]}, "structure_after_r2scan": {"lattice_angstrom": [[9.567, 5.524, 0.0], [-9.567, 5.524, 0.0], [0.0, 0.0, 46.274]], "sites_fractional": [["Ga", 0.0035, 0.502, 0.6115], ["Ga", 0.1669, 0.8308, 0.606], ["Ga", 0.9951, 0.9982, 0.6052], ["Ga", 0.1651, 0.3323, 0.603], ["Ga", 0.3362, 0.6667, 0.6072], ["Ga", 0.3319, 0.1667, 0.6051], ["Ga", 0.4958, 0.4959, 0.6059], ["Ga", 0.6663, 0.8379, 0.6074], ["Ga", 0.4987, 0.0043, 0.6063], ["Ga", 0.6724, 0.3379, 0.604], ["Ga", 0.8343, 0.6696, 0.6083], ["Ga", 0.8304, 0.1665, 0.6058], ["N", 0.167, 0.6639, 0.5931], ["N", 0.3333, 0.0014, 0.5921], ["N", 0.1643, 0.1626, 0.5914], ["N", 0.3345, 0.4985, 0.5909], ["N", 0.5012, 0.8387, 0.5934], ["N", 0.5009, 0.3321, 0.5924], ["N", 0.6636, 0.6673, 0.594], ["N", 0.8313, 0.0009, 0.5921], ["N", 0.6651, 0.1664, 0.5917], ["N", 0.8406, 0.5066, 0.5935], ["N", 0.9999, 0.8342, 0.5926], ["N", 0.9956, 0.3343, 0.593], ["Ga", 0.1661, 0.6651, 0.5511], ["Ga", 0.3334, 0.9999, 0.5501], ["Ga", 0.1662, 0.1657, 0.5496], ["Ga", 0.3342, 0.5005, 0.5496], ["Ga", 0.5001, 0.834, 0.5508], ["Ga", 0.5, 0.3333, 0.55], ["Ga", 0.6666, 0.667, 0.5511], ["Ga", 0.8329, 0.0001, 0.5501], ["Ga", 0.6662, 0.1659, 0.5499], ["Ga", 0.8365, 0.5024, 0.5511], ["Ga", 0.9999, 0.8331, 0.5505], ["Ga", 0.9986, 0.3344, 0.5507], ["N", 0.0, 0.5, 0.5364], ["N", 0.1667, 0.8333, 0.5364], ["N", 0.0, 0.0, 0.5364], ["N", 0.1667, 0.3333, 0.5364], ["N", 0.3333, 0.6667, 0.5364], ["N", 0.3333, 0.1667, 0.5364], ["N", 0.5, 0.5, 0.5364], ["N", 0.6667, 0.8333, 0.5364], ["N", 0.5, 0.0, 0.5364], ["N", 0.6667, 0.3333, 0.5364], ["N", 0.8333, 0.6667, 0.5364], ["N", 0.8333, 0.1667, 0.5364], ["Ga", 0.0, 0.5, 0.4941], ["Ga", 0.1667, 0.8333, 0.4941], ["Ga", 0.0, 0.0, 0.4941], ["Ga", 0.1667, 0.3333, 0.4941], ["Ga", 0.3333, 0.6667, 0.4941], ["Ga", 0.3333, 0.1667, 0.4941], ["Ga", 0.5, 0.5, 0.4941], ["Ga", 0.6667, 0.8333, 0.4941], ["Ga", 0.5, 0.0, 0.4941], ["Ga", 0.6667, 0.3333, 0.4941], ["Ga", 0.8333, 0.6667, 0.4941], ["Ga", 0.8333, 0.1667, 0.4941], ["N", 0.1667, 0.6667, 0.4803], ["N", 0.3333, 1.0, 0.4803], ["N", 0.1667, 0.1667, 0.4803], ["N", 0.3333, 0.5, 0.4803], ["N", 0.5, 0.8333, 0.4803], ["N", 0.5, 0.3333, 0.4803], ["N", 0.6667, 0.6667, 0.4803], ["N", 0.8333, 1.0, 0.4803], ["N", 0.6667, 0.1667, 0.4803], ["N", 0.8333, 0.5, 0.4803], ["N", 0.0, 0.8333, 0.4803], ["N", 1.0, 0.3333, 0.4803], ["Ga", 0.1667, 0.6667, 0.438], ["Ga", 0.3333, 1.0, 0.438], ["Ga", 0.1667, 0.1667, 0.438], ["Ga", 0.3333, 0.5, 0.438], ["Ga", 0.5, 0.8333, 0.438], ["Ga", 0.5, 0.3333, 0.438], ["Ga", 0.6667, 0.6667, 0.438], ["Ga", 0.8333, 1.0, 0.438], ["Ga", 0.6667, 0.1667, 0.438], ["Ga", 0.8333, 0.5, 0.438], ["Ga", 0.0, 0.8333, 0.438], ["Ga", 1.0, 0.3333, 0.438], ["N", 0.0, 0.5, 0.4241], ["N", 0.1667, 0.8333, 0.4241], ["N", 0.0, 0.0, 0.4241], ["N", 0.1667, 0.3333, 0.4241], ["N", 0.3333, 0.6667, 0.4241], ["N", 0.3333, 0.1667, 0.4241], ["N", 0.5, 0.5, 0.4241], ["N", 0.6667, 0.8333, 0.4241], ["N", 0.5, 0.0, 0.4241], ["N", 0.6667, 0.3333, 0.4241], ["N", 0.8333, 0.6667, 0.4241], ["N", 0.8333, 0.1667, 0.4241], ["Ga", 0.0, 0.5, 0.3818], ["Ga", 0.1667, 0.8333, 0.3818], ["Ga", 0.0, 0.0, 0.3818], ["Ga", 0.1667, 0.3333, 0.3818], ["Ga", 0.3333, 0.6667, 0.3818], ["Ga", 0.3333, 0.1667, 0.3818], ["Ga", 0.5, 0.5, 0.3818], ["Ga", 0.6667, 0.8333, 0.3818], ["Ga", 0.5, 0.0, 0.3818], ["Ga", 0.6667, 0.3333, 0.3818], ["Ga", 0.8333, 0.6667, 0.3818], ["Ga", 0.8333, 0.1667, 0.3818], ["N", 0.1667, 0.6667, 0.368], ["N", 0.3333, 1.0, 0.368], ["N", 0.1667, 0.1667, 0.368], ["N", 0.3333, 0.5, 0.368], ["N", 0.5, 0.8333, 0.368], ["N", 0.5, 0.3333, 0.368], ["N", 0.6667, 0.6667, 0.368], ["N", 0.8333, 1.0, 0.368], ["N", 0.6667, 0.1667, 0.368], ["N", 0.8333, 0.5, 0.368], ["N", 0.0, 0.8333, 0.368], ["N", 1.0, 0.3333, 0.368], ["H", 0.3333, 1.0, 0.346], ["H", 0.1667, 0.1667, 0.346], ["H", 0.3333, 0.5, 0.346], ["H", 0.5, 0.8333, 0.346], ["H", 0.6667, 0.6667, 0.346], ["H", 0.6667, 0.1667, 0.346], ["H", 0.8333, 0.5, 0.346], ["H", 0.0, 0.8333, 0.346], ["H", 1.0, 0.3333, 0.346], ["Ga", 0.9957, 0.4992, 0.0007], ["Ga", 0.1699, 0.8312, 0.0006], ["Ga", 0.0029, 0.0025, 0.001], ["Ga", 0.166, 0.3361, 0.0023], ["Ga", 0.3355, 0.6657, 0.0005], ["Ga", 0.3309, 0.1655, 0.0012], ["Ga", 0.5029, 0.4991, 0.9998], ["Ga", 0.6726, 0.8333, 0.9993], ["Ga", 0.5003, 0.9979, 0.0006], ["Ga", 0.6612, 0.3315, 0.9973], ["Ga", 0.8333, 0.6663, 0.9992], ["Ga", 0.8316, 0.168, 0.9995], ["N", 0.1663, 0.6618, 0.0144], ["N", 0.3334, 0.9997, 0.0143], ["N", 0.1662, 0.1681, 0.0146], ["N", 0.3366, 0.5002, 0.0137], ["N", 0.5055, 0.8332, 0.0135], ["N", 0.4979, 0.3311, 0.014], ["N", 0.6683, 0.6662, 0.0138], ["N", 0.8365, 0.0041, 0.0134], ["N", 0.6651, 0.1668, 0.0135], ["N", 0.8283, 0.4987, 0.0136], ["N", 0.0023, 0.8343, 0.0134], ["N", 0.9981, 0.334, 0.014], ["Ga", 0.1664, 0.6656, 0.0563], ["Ga", 0.3335, 0.0, 0.0562], ["Ga", 0.1667, 0.1666, 0.0566], ["Ga", 0.3346, 0.5005, 0.0561], ["Ga", 0.5014, 0.8337, 0.0558], ["Ga", 0.5006, 0.3333, 0.0559], ["Ga", 0.6672, 0.6667, 0.0558], ["Ga", 0.8335, 0.0009, 0.0558], ["Ga", 0.6664, 0.1674, 0.0556], ["Ga", 0.8317, 0.4996, 0.0556], ["Ga", 0.0001, 0.833, 0.0558], ["Ga", 0.9991, 0.3334, 0.0562], ["N", 0.0, 0.5, 0.07], ["N", 0.1667, 0.8333, 0.07], ["N", 0.0, 0.0, 0.07], ["N", 0.1667, 0.3333, 0.07], ["N", 0.3333, 0.6667, 0.07], ["N", 0.3333, 0.1667, 0.07], ["N", 0.5, 0.5, 0.07], ["N", 0.6667, 0.8333, 0.07], ["N", 0.5, 0.0, 0.07], ["N", 0.6667, 0.3333, 0.07], ["N", 0.8333, 0.6667, 0.07], ["N", 0.8333, 0.1667, 0.07], ["Ga", 0.0, 0.5, 0.1123], ["Ga", 0.1667, 0.8333, 0.1123], ["Ga", 0.0, 0.0, 0.1123], ["Ga", 0.1667, 0.3333, 0.1123], ["Ga", 0.3333, 0.6667, 0.1123], ["Ga", 0.3333, 0.1667, 0.1123], ["Ga", 0.5, 0.5, 0.1123], ["Ga", 0.6667, 0.8333, 0.1123], ["Ga", 0.5, 0.0, 0.1123], ["Ga", 0.6667, 0.3333, 0.1123], ["Ga", 0.8333, 0.6667, 0.1123], ["Ga", 0.8333, 0.1667, 0.1123], ["N", 0.1667, 0.6667, 0.1261], ["N", 0.3333, 1.0, 0.1261], ["N", 0.1667, 0.1667, 0.1261], ["N", 0.3333, 0.5, 0.1261], ["N", 0.5, 0.8333, 0.1261], ["N", 0.5, 0.3333, 0.1261], ["N", 0.6667, 0.6667, 0.1261], ["N", 0.8333, 1.0, 0.1261], ["N", 0.6667, 0.1667, 0.1261], ["N", 0.8333, 0.5, 0.1261], ["N", 0.0, 0.8333, 0.1261], ["N", 1.0, 0.3333, 0.1261], ["Ga", 0.1667, 0.6667, 0.1684], ["Ga", 0.3333, 1.0, 0.1684], ["Ga", 0.1667, 0.1667, 0.1684], ["Ga", 0.3333, 0.5, 0.1684], ["Ga", 0.5, 0.8333, 0.1684], ["Ga", 0.5, 0.3333, 0.1684], ["Ga", 0.6667, 0.6667, 0.1684], ["Ga", 0.8333, 1.0, 0.1684], ["Ga", 0.6667, 0.1667, 0.1684], ["Ga", 0.8333, 0.5, 0.1684], ["Ga", 0.0, 0.8333, 0.1684], ["Ga", 1.0, 0.3333, 0.1684], ["N", 0.0, 0.5, 0.1822], ["N", 0.1667, 0.8333, 0.1822], ["N", 0.0, 0.0, 0.1822], ["N", 0.1667, 0.3333, 0.1822], ["N", 0.3333, 0.6667, 0.1822], ["N", 0.3333, 0.1667, 0.1822], ["N", 0.5, 0.5, 0.1822], ["N", 0.6667, 0.8333, 0.1822], ["N", 0.5, 0.0, 0.1822], ["N", 0.6667, 0.3333, 0.1822], ["N", 0.8333, 0.6667, 0.1822], ["N", 0.8333, 0.1667, 0.1822], ["Ga", 0.0, 0.5, 0.2245], ["Ga", 0.1667, 0.8333, 0.2245], ["Ga", 0.0, 0.0, 0.2245], ["Ga", 0.1667, 0.3333, 0.2245], ["Ga", 0.3333, 0.6667, 0.2245], ["Ga", 0.3333, 0.1667, 0.2245], ["Ga", 0.5, 0.5, 0.2245], ["Ga", 0.6667, 0.8333, 0.2245], ["Ga", 0.5, 0.0, 0.2245], ["Ga", 0.6667, 0.3333, 0.2245], ["Ga", 0.8333, 0.6667, 0.2245], ["Ga", 0.8333, 0.1667, 0.2245], ["N", 0.1667, 0.6667, 0.2383], ["N", 0.3333, 1.0, 0.2383], ["N", 0.1667, 0.1667, 0.2383], ["N", 0.3333, 0.5, 0.2383], ["N", 0.5, 0.8333, 0.2383], ["N", 0.5, 0.3333, 0.2383], ["N", 0.6667, 0.6667, 0.2383], ["N", 0.8333, 1.0, 0.2383], ["N", 0.6667, 0.1667, 0.2383], ["N", 0.8333, 0.5, 0.2383], ["N", 0.0, 0.8333, 0.2383], ["N", 1.0, 0.3333, 0.2383], ["H", 0.3333, 1.0, 0.2604], ["H", 0.1667, 0.1667, 0.2604], ["H", 0.3333, 0.5, 0.2604], ["H", 0.5, 0.8333, 0.2604], ["H", 0.6667, 0.6667, 0.2604], ["H", 0.6667, 0.1667, 0.2604], ["H", 0.8333, 0.5, 0.2604], ["H", 0.0, 0.8333, 0.2604], ["H", 1.0, 0.3333, 0.2604], ["O", 0.0086, 0.8103, 0.913], ["Ta", 0.3047, 0.9807, 0.6699], ["Ta", 0.6434, 0.2746, 0.8758], ["Ta", 0.3883, 0.0363, 0.8363], ["Ta", 0.1387, 0.2426, 0.7328], ["O", 0.7052, 0.3331, 0.6428], ["N", 0.754, 0.0082, 0.8602], ["O", 0.4723, 0.9808, 0.9611], ["O", 0.4681, 0.2555, 0.8515], ["N", 0.5257, 0.1798, 0.803], ["O", 0.5127, 0.4736, 0.6464], ["Ta", 0.5937, 0.7027, 0.725], ["O", 0.6519, 0.5958, 0.9052], ["N", 0.8927, 0.7584, 0.8477], ["Ta", 0.0936, 0.4915, 0.7717], ["Mg", 0.0179, 0.6681, 0.9398], ["Ta", 0.8663, 0.1154, 0.8893], ["N", 0.2755, 0.3112, 0.6964], ["O", 0.3956, 0.0142, 0.7548], ["Ta", 0.9049, 0.5961, 0.8279], ["O", 0.4579, 0.3402, 0.7757], ["O", 0.8246, 0.9131, 0.9052], ["O", 0.5664, 0.6433, 0.7617], ["O", 0.1593, 0.3274, 0.9622], ["N", 0.739, 0.413, 0.8461], ["Ta", 0.2071, 0.4937, 0.6635], ["O", 0.1578, 0.0037, 0.6869], ["O", 0.9572, 0.4896, 0.961], ["N", 0.2037, 0.0038, 0.861], ["O", 0.1728, 0.5359, 0.7019], ["N", 0.5728, 0.5455, 0.7024], ["Ta", 0.5817, 0.3815, 0.8152], ["N", 0.1955, 0.1292, 0.7488], ["Ta", 0.3452, 0.1429, 0.7724], ["N", 0.1004, 0.8003, 0.8112], ["N", 0.2373, 0.6862, 0.7606], ["O", 0.4432, 0.721, 0.7146], ["O", 0.5021, 0.2502, 0.9049], ["O", 0.6854, 0.853, 0.6479], ["O", 0.9957, 0.1396, 0.6928], ["Ta", 0.8806, 0.8557, 0.9387], ["O", 0.5299, 0.4973, 0.9607], ["Ta", 0.6602, 0.1926, 0.6692], ["Mg", 0.7308, 0.7529, 0.8742], ["Ta", 0.8225, 0.2282, 0.7306], ["N", 0.1654, 0.3154, 0.643], ["N", 0.9653, 0.4257, 0.7382], ["O", 0.5512, 0.7402, 0.8578], ["Ta", 0.9904, 0.5149, 0.6963], ["N", 0.0625, 0.5947, 0.8531], ["N", 0.313, 0.9705, 0.9141], ["O", 0.1822, 0.6918, 0.9117], ["Ta", 0.8231, 0.3334, 0.9381], ["O", 0.2551, 0.0788, 0.8075], ["O", 0.9832, 0.6723, 0.6994], ["O", 0.9793, 0.0092, 0.6463], ["Ta", 0.3415, 0.814, 0.9381], ["O", 0.6842, 0.1922, 0.7556], ["O", 0.7533, 0.4205, 0.9075], ["O", 0.4938, 0.042, 0.6478], ["O", 0.4908, 0.8541, 0.9086], ["Ta", 0.5651, 0.0397, 0.7853], ["Ta", 0.5761, 0.437, 0.9273], ["Mg", 0.4575, 0.1288, 0.9407], ["Ta", 0.8048, 0.0039, 0.6756], ["O", 0.7569, 0.8443, 0.7015], ["N", 0.0355, 0.4967, 0.6533], ["O", 0.3138, 0.162, 0.6465], ["O", 0.8637, 0.6896, 0.9591], ["O", 0.789, 0.1366, 0.6458], ["N", 0.6482, 0.3217, 0.956], ["O", 0.992, 0.3999, 0.9118], ["Ta", 0.0854, 0.4612, 0.8762], ["O", 0.8345, 0.691, 0.6472], ["N", 0.1821, 0.845, 0.646], ["N", 0.9781, 0.2659, 0.8597], ["N", 0.4038, 0.902, 0.8079], ["O", 0.0703, 0.1544, 0.907], ["O", 0.737, 0.8433, 0.9619], ["Ta", 0.1481, 0.1645, 0.6659], ["O", 0.0243, 0.0156, 0.959], ["O", 0.263, 0.4948, 0.8746], ["N", 0.353, 0.6411, 0.646], ["O", 0.9857, 0.0437, 0.8177], ["Mg", 0.3234, 0.2026, 0.8821], ["N", 0.0126, 0.5534, 0.7984], ["Ta", 0.4659, 0.376, 0.6824], ["O", 0.3264, 0.8843, 0.7015], ["Mg", 0.0024, 0.8052, 0.6697], ["O", 0.4772, 0.4728, 0.8221], ["O", 0.8254, 0.191, 0.9599], ["O", 0.7443, 0.1858, 0.9028], ["Mg", 0.3961, 0.566, 0.8435], ["O", 0.9407, 0.1624, 0.7443], ["Ta", 0.5196, 0.8869, 0.8694], ["Ta", 0.22, 0.7161, 0.8182], ["O", 0.8051, 0.3396, 0.6952], ["N", 0.3215, 0.8324, 0.8577], ["O", 0.7474, 0.5308, 0.7996], ["Ta", 0.373, 0.8268, 0.7374], ["O", 0.1834, 0.8019, 0.9623], ["N", 0.5559, 0.0828, 0.86], ["O", 0.2819, 0.5803, 0.8104], ["O", 0.5515, 0.9011, 0.7562], ["Mg", 0.4036, 0.493, 0.7821], ["Ta", 0.1919, 0.2153, 0.9389], ["Ta", 0.1793, 0.8518, 0.8899], ["O", 0.224, 0.4018, 0.7568], ["Mg", 0.6647, 0.6712, 0.663], ["O", 0.7307, 0.0776, 0.8047], ["Ta", 0.0524, 0.9188, 0.8312], ["Ta", 0.9097, 0.16, 0.8226], ["N", 0.7114, 0.0786, 0.698], ["O", 0.0114, 0.3046, 0.7977], ["O", 0.3533, 0.6825, 0.9612], ["O", 0.3531, 0.3377, 0.9167], ["O", 0.5165, 0.2314, 0.6881], ["O", 0.3121, 0.1617, 0.9608]]}, "definitions": "The barrier for holes is the channel's valence edge less the insulator's, and that for electrons is the insulator's conduction edge less the channel's. By our own rule, the glass's valence edge passes over one filled level for every 20 anions, which in oxides usually puts it 0.2 to 0.7 eV under the highest, and with nitrogen can put it further. Its conduction edge passes over up to as many empty levels that are spread over fewer than ten atoms.", "run_times": ["r²SCAN and HSE06 on the channel's crystal (4 atoms): 11 s on 16 vCPUs (Intel Xeon).", "melt, quench and vibrations of the glass with PET-MAD, 6 runs (102 atoms): 1,471 to 2,422 s each on 4 vCPUs (AMD EPYC, Intel Xeon).", "r²SCAN relaxation of the glass in the DFT code, 6 runs (102 atoms): 153 to 672 s each on 16 vCPUs (AMD EPYC, Intel Xeon).", "levels of the glass in the DFT code, once with HSE06 and twice with dielectric-dependent PBE0, 6 runs (102 atoms): 241 to 508 s each on 16 vCPUs (AMD EPYC, Intel Xeon).", "melt and quench of the insulator on the channel with PET-MAD, 10 runs (286 atoms): 893 to 1,789 s each on 16 vCPUs (AMD EPYC, Intel Xeon).", "r²SCAN relaxation of the stack in the DFT code, 10 runs (376 atoms): 402 to 567 s each on 16 vCPUs (AMD EPYC, Intel Xeon)."]}